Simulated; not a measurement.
{"formula": "BaGe2", "space_group": "I4_1/amd", "property": "plasma frequency and Fermi velocity", "method": {"name": "r²SCAN", "program": "The DFT code and BoltzTraP2 26.3.1", "known_error": "In our tests on 28 metals, its plasma frequencies missed the measured ones by 13% in the median and were mostly too high, most of all in the magnets Fe and FeSn, at 1.7 and 2.6 times the measured."}, "notes": ["BoltzTraP2 interpolated the bands from 5271 irreducible k-points. The sums over the Fermi surface are at 300 K, without spin–orbit coupling. The plasma frequency is Drude's, unscreened. All electrons are taken to have one mean free path λ, which isn't calculated. Correlations that make electrons heavier are left out.", "The remaining notes are on the crystal's structure and ground state.", "The measured crystal that matches it was made under high pressure, and may be only metastable at normal pressure.", "A real form can lie above another if it is made at high pressure or temperature. DFT can also misrank two forms, as r²SCAN puts rutile above anatase, and hcp Co above bcc."], "caution": "The crystal's structure or ground state is in some doubt; see the notes after the results.", "values": {"plasma_frequency_eV": 2.73, "rms_fermi_velocity_1e5_m_per_s": 4.6, "resistivity_times_mean_free_path_1e-16_ohm_m2": 32.3, "lowest_plasma_frequency_eV": 2.28, "highest_plasma_frequency_eV": 2.94, "resistivity_times_mean_free_path_along_best_axis_1e-16_ohm_m2": 28.4, "resistivity_times_mean_free_path_along_worst_axis_1e-16_ohm_m2": 44.5}, "structure": {"origin_choice": 2, "cell": {"a": 4.793, "c": 14.722}, "sites": [["Ba", "4a", 0, 0.75, 0.125], ["Ge", "8e", 0, 0.25, 0.292]], "relaxed_in": "r²SCAN", "starting_structure": "a measured one from the Crystallography Open Database"}, "ground_state": {"method": "r²SCAN", "program": "dft", "energy_above_hull_meV_per_atom": 49, "magnetic_order": "none"}, "notes_on_the_results": {"notes": ["The plasma frequency is 2.94 eV in the ab plane and 2.28 along c, with a root mean square of 2.73. On their own k-mesh, these sums have 0.38 states per eV and atom at the Fermi level.", "The resistivity times λ is 28.4 × 10⁻¹⁶ Ω m² in the ab plane and 44.5 along c, with a harmonic mean of 32.3.", "The remaining notes are on the crystal's structure and ground state.", "The crystal lies 49 meV per atom above another structure of this formula, one from the Materials Project in space group Pnma."]}, "run_times": {"this_property": ["r²SCAN single point with band energies, 2 runs (6 atoms, 256 k-points): 10 s (bands at 60 k-points) and 11 s (bands at 117 k-points) on 4 vCPUs (AMD EPYC).", "r²SCAN single point with band energies, 10 runs (6 atoms, 256 k-points): from 12 s (bands at 320 k-points) to 49 s (bands at 2,635 k-points) on 16 vCPUs (AMD EPYC), summing to 3.5 min.", "BoltzTraP2, band interpolation and Boltzmann transport, 5 runs (6 atoms): from 4 s (4 bands, 338 irreducible k-points) to 31 s (4 bands, 1,939 irreducible k-points) on 4 vCPUs (AMD EPYC), summing to 53 s.", "BoltzTraP2, band interpolation and Boltzmann transport (6 atoms, 4 bands, 5,271 irreducible k-points): 2.2 min on 32 vCPUs (AMD EPYC).", "Together these used 2.2 vCPU-hours."]}}